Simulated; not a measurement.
{"formula": "La6C3F2", "space_group": "C2/m", "property": "electric field gradients and quadrupole couplings", "method": {"name": "r²SCAN", "program": "dft", "known_error": "In our tests on 74 crystals, none a known magnet or with a U, 83 quadrupole couplings lay typically 10% from the measured ones, but small ones can be far off, and in four salts with nearly degenerate d orbitals Fe's Mössbauer splittings were mostly 1.6 to 3 times too large."}, "notes": ["The gradients are for atoms at rest. Vzz is the tensor's principal value of largest size. A coupling is the size of eQVzz/h, for the isotope's tabulated quadrupole moment Q (Stone, IAEA, INDC(NDS)-0833, 2021). A site's number counts its element's sites in the structure's order.", "The gradients are those of the magnetic state, whose order, uneven filling of the orbitals or slight distortion can give a site a gradient or an asymmetry that the structure's symmetry forbids. Where it makes a site's atoms differ, the largest is given. An NQR line leaves out the hyperfine field of that order, which would split it."], "caution": "Some of these results are doubtful; see the notes after them.", "values": {"sites": {"La1": {"Vzz_1e21_V_per_m2": 4.08, "asymmetry": 0.47, "Vzz_axis": "at 48° to its shortest bond (to C)", "isotope": "139La", "quadrupole_coupling_size_MHz": 20.3, "highest_NQR_line_MHz": 4.26}, "La2": {"Vzz_1e21_V_per_m2": 3.53, "asymmetry": 0.69, "Vzz_axis": "at 47° to its shortest bond (to C)", "isotope": "139La", "quadrupole_coupling_size_MHz": 17.6, "highest_NQR_line_MHz": 3.58}, "C1": {"Vzz_1e21_V_per_m2": 0.27, "asymmetry": 0.9}, "C2": {"Vzz_1e21_V_per_m2": 0.24, "asymmetry": 0.53}, "F": {"Vzz_1e21_V_per_m2": -0.05, "asymmetry": 0.06}}}, "structure": {"cell": {"a": 6.582, "b": 11.386, "c": 6.735, "beta": 109.07}, "sites": [["La", "4i", 0.2528, 0, 0.7759], ["La", "8j", 0.2401, 0.1693, 0.2276], ["C", "2a", 0, 0, 0], ["C", "4g", 0, 0.331, 0], ["F", "4h", 0, 0.166, 0.5]], "relaxed_in": "r²SCAN", "starting_structure": "a calculated one from the Alexandria database"}, "ground_state": {"method": "r²SCAN", "program": "dft", "energy_above_hull_meV_per_atom": 11, "magnetic_order": "ferromagnetic", "kind_of_order_is_decided_in_this_method": false}, "notes_on_the_results": {"notes": ["At C1, C2 and F, a coarser mesh of k-points may change the gradient by up to a quarter, or by 0.04 × 10²¹ V/m² where it is small.", "Where the asymmetry is near 1, Vzz's sign and axis say little.", "The remaining notes are on the crystal's structure and ground state.", "The magnetic order is undecided, since a rougher run with opposed spins, which are slight within the atomic spheres, ended near or below parallel spins and wasn't followed up. DFT often gives a metal weak moments that the real one lacks, so this one's may not be real."]}, "run_times": {"this_property": ["r²SCAN single point with electric field gradients, 2 runs (11 atoms, spin-polarised): 36 s (448 k-points) and 53 s (768 k-points) on 16 vCPUs (AMD EPYC)."]}}